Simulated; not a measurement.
{"formula": "C16H18O2", "space_group": "C2/c", "property": "band gap", "method": {"name": "HSE06, without phonons or spin–orbit coupling, but for the values that name the coupling", "program": "dft", "known_error": "In our tests on crystals of molecules or rare-gas atoms, HSE06's gap was 2 to 4.6 eV narrower than our G₀W₀'s and 3.8 narrower than one measured band gap, though 0.3 above one edge of absorption."}, "notes": ["HSE06's band edges were sought on its k-mesh, at points where the ground state's bands lie at or near their edges, and where its own levels pointed to a narrower gap. So a place that symmetry doesn't fix is usually taken from those bands, and is only rough.", "Coordinates of k are in the reciprocal axes of the conventional cell."], "structure": {"cell": {"a": 26.16, "b": 5.361, "c": 9.159, "beta": 97.23}, "sites": [["C", "8f", 0.0258, -0.0082, 0.2222], ["C", "8f", 0.0725, 0.228, 0.0635], ["C", "8f", 0.0745, 0.4372, 0.9734], ["C", "8f", 0.1137, 0.0615, 0.0811], ["C", "8f", 0.1172, 0.4767, 0.9011], ["C", "8f", 0.1561, 0.1048, 1.0062], ["C", "8f", 0.1588, 0.3111, 0.9153], ["C", "8f", 0.2041, 0.3581, 0.8332], ["H", "8f", 0.0298, 0.1827, 0.6623], ["H", "8f", 0.042, 0.4361, 0.4583], ["H", "8f", 0.0569, 0.0024, 0.3137], ["H", "8f", 0.1131, 0.1025, 0.6497], ["H", "8f", 0.1182, 0.361, 0.3308], ["H", "8f", 0.1876, -0.0285, 0.0187], ["H", "8f", 0.1918, 0.377, 0.7149], ["H", "8f", 0.2234, 0.4671, 0.3685], ["H", "8f", 0.2325, 0.2085, 0.8501], ["O", "8f", 0.0285, 0.2007, 0.127]], "relaxed_in": "r²SCAN+rVV10", "starting_structure": "a measured one from the Crystallography Open Database"}, "values": {"band_gap_eV": 4.54, "gap_type": "indirect, but nearly direct", "valence_top_at": "near k = (1, 0.13, 0)", "conduction_bottom_at": "zone-boundary point k = (1, 0, 0)", "least_direct_gap_eV": 4.56, "least_direct_gap_at": "zone-boundary point k = (1, 0, 0)", "band_gap_with_spin_orbit_eV": 4.54}, "ground_state": {"method": "r²SCAN+rVV10", "program": "dft", "energy_above_hull_meV_per_atom": 160, "band_gap_eV": 3.71, "magnetic_order": "none"}, "notes_on_the_results": {"notes": ["At their nearest, the two edges' k-points lie 0.15 Å⁻¹ apart.", "Spin–orbit coupling doesn't change the gap in r²SCAN on this structure, and so is taken not to change HSE06's.", "The remaining notes are on the crystal's structure and ground state.", "Its volume ends 9% smaller than in the measured structure from which it began. The calculation leaves out thermal and zero-point expansion."]}, "run_times": {"this_property": ["HSE06 single point with band energies (72 atoms, 10 k-points, bands at 6 k-points): 79 s on 16 vCPUs (Intel Xeon).", "r²SCAN single point, 2 runs (72 atoms): 12 s (25 k-points) and 37 s (80 k-points) on 16 vCPUs (Intel Xeon).", "r²SCAN single point with band energies, 2 runs (72 atoms, 25 k-points): 21 s (bands at 24 k-points) and 36 s (bands at 44 k-points) on 16 vCPUs (Intel Xeon).", "r²SCAN+SOC single point with band energies (72 atoms, 25 k-points, with a search for the band edges over many further k-points): 46 s on 16 vCPUs (Intel Xeon).", "Together these used 62 vCPU-minutes.", "Of these, the runs added for a study of the band edges with spin–orbit coupling (methods run: r²SCAN, r²SCAN+SOC) used 41 vCPU-minutes.", "A calculation may also rest on runs that weren't added for it."]}}